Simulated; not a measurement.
{"material": "amorphous Pr₀.₇Zr₀.₃O₁N₀.₄₃ on GaN", "family": "amorphous insulators on GaN and silicon carbide", "design": {"channel": "GaN", "host": "Pr", "guest": "Zr", "share": 0.3, "nitrogen": 0.3}, "what": "one periodic stack of amorphous Pr₀.₇Zr₀.₃O₁N₀.₄₃ and GaN(0001), with two interfaces", "formula": "Ga120Pr28Zr12H18N140O45", "method": "Quenched from the melt with the learned potential PET-MAD, and partly relaxed in r²SCAN (our DFT code) with the channel's inner planes held. The barriers use this stack's line-up, HSE06 edges for the channel, and dielectric-dependent PBE0 edges for the vibrating glass. The channel is two mirrored halves, whose backs are capped with hydrogen and face each other across a gap.", "check_against_measurements": {"summary": "Barriers for holes were compared with 18 photoemission values from three groups, mostly of simple oxides on GaN. A change of insulator within one group's values was 0.63 eV off, against 1.03 eV for predicting no change, but among the metal oxides alone it was hardly better than predicting no change. Barriers for electrons failed the same check (1.6 eV off, no better than no change), and oxynitrides, the interface's own dipole and the other properties are unchecked.", "properties": {"barrier for holes": {"bar": "missed, with an error in a change of 0.63 eV, where 0.5 was allowed and predicting no change gives 1.03", "least_change_taken_as_resolved": "0.65 eV"}}, "failed": {"barrier for electrons": "an error in a change of 1.63 eV, against a bar of 0.50 and 1.60 for predicting no change"}}, "known_limit": "Against 12 measured cases on GaN and SiC, ten of this method's conduction edges were within about 0.8 eV, as often high as low. MgO's was about 3 eV too low, and that of an oxide of Al and Ti 1.5 eV too high. So a change in the barrier for electrons between insulators was no better than predicting none. Where our DFT code holds a lanthanide's 4f shell in the core, it uses pslibrary's PAW files with an added f projector. That projector was set by agreement with VASP, so a repeat in VASP isn't wholly independent.", "caveats": ["The learned potential treated Pr as La. DFT has Pr with its 4f shell in the core, so the edges leave out any 4f levels.", "By our own rule, a cell is partly crystallised if its cations' strongest Bragg peak is over half a perfect crystal's. Glassy ones have 0.15 to 0.4 of it, and some lie between.", "The hybrid's gaps of these glasses can miss those of real films by about 2 eV either way. Silica's is 9.9 eV against a measured 8.9 (Afanas'ev and Stesmans, 2000), and MgO's barriers on GaN are 2.3 eV for holes and 0.1 for electrons, against a measured 1.2 and 2.8 (Supardan and colleagues, 2019)."], "quench_ps": 13.8, "partly_crystallised": false, "strongest_bragg_peak_of_the_cations": 0.303, "barriers_ev": {"electrons": 1.156, "holes": -0.825}, "r2scan_gap_at_one_k_point_ev": 1.272, "largest_force_left_ev_angstrom": 0.331, "structure_from_learned_potential": {"lattice_angstrom": [[9.567, 5.524, 0.0], [-9.567, 5.524, 0.0], [0.0, 0.0, 47.922]], "sites_fractional": [["Ga", 0.003, 0.5136, 0.5898], ["Ga", 0.1691, 0.8534, 0.5844], ["Ga", 0.0201, 0.998, 0.5866], ["Ga", 0.1581, 0.3322, 0.5856], ["Ga", 0.3294, 0.6663, 0.5757], ["Ga", 0.3177, 0.1492, 0.5845], ["Ga", 0.4878, 0.4913, 0.5864], ["Ga", 0.6709, 0.8304, 0.5779], ["Ga", 0.5002, 0.9951, 0.5878], ["Ga", 0.6605, 0.3279, 0.5899], ["Ga", 0.8275, 0.6658, 0.5845], ["Ga", 0.8326, 0.1668, 0.5893], ["N", 0.1677, 0.6785, 0.5721], ["N", 0.3431, 0.0002, 0.5705], ["N", 0.1646, 0.1724, 0.5705], ["N", 0.3254, 0.4968, 0.5713], ["N", 0.5033, 0.8319, 0.5714], ["N", 0.4907, 0.3247, 0.5736], ["N", 0.6565, 0.6572, 0.5712], ["N", 0.842, 0.9999, 0.5755], ["N", 0.6661, 0.1617, 0.5742], ["N", 0.8294, 0.4976, 0.574], ["N", 0.9937, 0.8265, 0.5698], ["N", 0.9935, 0.338, 0.5741], ["Ga", 0.1626, 0.6674, 0.5305], ["Ga", 0.335, 0.0003, 0.5305], ["Ga", 0.167, 0.1677, 0.5306], ["Ga", 0.3326, 0.4965, 0.5301], ["Ga", 0.501, 0.836, 0.5294], ["Ga", 0.4995, 0.3313, 0.5324], ["Ga", 0.6657, 0.6632, 0.5302], ["Ga", 0.838, 0.0037, 0.5315], ["Ga", 0.6669, 0.1671, 0.5329], ["Ga", 0.8325, 0.4984, 0.5327], ["Ga", 0.9989, 0.8324, 0.5302], ["Ga", 0.9987, 0.3345, 0.5326], ["N", 0.0, 0.5, 0.5179], ["N", 0.1667, 0.8333, 0.5179], ["N", 0.0, 0.0, 0.5179], ["N", 0.1667, 0.3333, 0.5179], ["N", 0.3333, 0.6667, 0.5179], ["N", 0.3333, 0.1667, 0.5179], ["N", 0.5, 0.5, 0.5179], ["N", 0.6667, 0.8333, 0.5179], ["N", 0.5, 0.0, 0.5179], ["N", 0.6667, 0.3333, 0.5179], ["N", 0.8333, 0.6667, 0.5179], ["N", 0.8333, 0.1667, 0.5179], ["Ga", 0.0, 0.5, 0.4771], ["Ga", 0.1667, 0.8333, 0.4771], ["Ga", 0.0, 0.0, 0.4771], ["Ga", 0.1667, 0.3333, 0.4771], ["Ga", 0.3333, 0.6667, 0.4771], ["Ga", 0.3333, 0.1667, 0.4771], ["Ga", 0.5, 0.5, 0.4771], ["Ga", 0.6667, 0.8333, 0.4771], ["Ga", 0.5, 0.0, 0.4771], ["Ga", 0.6667, 0.3333, 0.4771], ["Ga", 0.8333, 0.6667, 0.4771], ["Ga", 0.8333, 0.1667, 0.4771], ["N", 0.1667, 0.6667, 0.4637], ["N", 0.3333, 1.0, 0.4637], ["N", 0.1667, 0.1667, 0.4637], ["N", 0.3333, 0.5, 0.4637], ["N", 0.5, 0.8333, 0.4637], ["N", 0.5, 0.3333, 0.4637], ["N", 0.6667, 0.6667, 0.4637], ["N", 0.8333, 1.0, 0.4637], ["N", 0.6667, 0.1667, 0.4637], ["N", 0.8333, 0.5, 0.4637], ["N", 0.0, 0.8333, 0.4637], ["N", 1.0, 0.3333, 0.4637], ["Ga", 0.1667, 0.6667, 0.4229], ["Ga", 0.3333, 1.0, 0.4229], ["Ga", 0.1667, 0.1667, 0.4229], ["Ga", 0.3333, 0.5, 0.4229], ["Ga", 0.5, 0.8333, 0.4229], ["Ga", 0.5, 0.3333, 0.4229], ["Ga", 0.6667, 0.6667, 0.4229], ["Ga", 0.8333, 1.0, 0.4229], ["Ga", 0.6667, 0.1667, 0.4229], ["Ga", 0.8333, 0.5, 0.4229], ["Ga", 0.0, 0.8333, 0.4229], ["Ga", 1.0, 0.3333, 0.4229], ["N", 0.0, 0.5, 0.4095], ["N", 0.1667, 0.8333, 0.4095], ["N", 0.0, 0.0, 0.4095], ["N", 0.1667, 0.3333, 0.4095], ["N", 0.3333, 0.6667, 0.4095], ["N", 0.3333, 0.1667, 0.4095], ["N", 0.5, 0.5, 0.4095], ["N", 0.6667, 0.8333, 0.4095], ["N", 0.5, 0.0, 0.4095], ["N", 0.6667, 0.3333, 0.4095], ["N", 0.8333, 0.6667, 0.4095], ["N", 0.8333, 0.1667, 0.4095], ["Ga", 0.0, 0.5, 0.3687], ["Ga", 0.1667, 0.8333, 0.3687], ["Ga", 0.0, 0.0, 0.3687], ["Ga", 0.1667, 0.3333, 0.3687], ["Ga", 0.3333, 0.6667, 0.3687], ["Ga", 0.3333, 0.1667, 0.3687], ["Ga", 0.5, 0.5, 0.3687], ["Ga", 0.6667, 0.8333, 0.3687], ["Ga", 0.5, 0.0, 0.3687], ["Ga", 0.6667, 0.3333, 0.3687], ["Ga", 0.8333, 0.6667, 0.3687], ["Ga", 0.8333, 0.1667, 0.3687], ["N", 0.1667, 0.6667, 0.3553], ["N", 0.3333, 1.0, 0.3553], ["N", 0.1667, 0.1667, 0.3553], ["N", 0.3333, 0.5, 0.3553], ["N", 0.5, 0.8333, 0.3553], ["N", 0.5, 0.3333, 0.3553], ["N", 0.6667, 0.6667, 0.3553], ["N", 0.8333, 1.0, 0.3553], ["N", 0.6667, 0.1667, 0.3553], ["N", 0.8333, 0.5, 0.3553], ["N", 0.0, 0.8333, 0.3553], ["N", 1.0, 0.3333, 0.3553], ["H", 0.3333, 1.0, 0.3341], ["H", 0.1667, 0.1667, 0.3341], ["H", 0.3333, 0.5, 0.3341], ["H", 0.5, 0.8333, 0.3341], ["H", 0.6667, 0.6667, 0.3341], ["H", 0.6667, 0.1667, 0.3341], ["H", 0.8333, 0.5, 0.3341], ["H", 0.0, 0.8333, 0.3341], ["H", 1.0, 0.3333, 0.3341], ["Ga", 0.0015, 0.4977, 0.9996], ["Ga", 0.171, 0.8392, 0.9981], ["Ga", 0.0089, 0.0201, 0.9992], ["Ga", 0.154, 0.3095, 0.9996], ["Ga", 0.331, 0.6712, 0.9974], ["Ga", 0.3395, 0.1698, 0.0098], ["Ga", 0.5122, 0.5044, 0.997], ["Ga", 0.6641, 0.8367, 0.9976], ["Ga", 0.5125, 0.0222, 0.0003], ["Ga", 0.6604, 0.3138, 0.9985], ["Ga", 0.8347, 0.6754, 0.9941], ["Ga", 0.8376, 0.1665, 0.0102], ["N", 0.165, 0.6697, 0.0124], ["N", 0.3366, 0.0002, 0.0145], ["N", 0.174, 0.1665, 0.0182], ["N", 0.3294, 0.4941, 0.0089], ["N", 0.4997, 0.8418, 0.0114], ["N", 0.5079, 0.3373, 0.0136], ["N", 0.6701, 0.6735, 0.0122], ["N", 0.8333, 0.9967, 0.0136], ["N", 0.6756, 0.1702, 0.0179], ["N", 0.8283, 0.4972, 0.0095], ["N", 0.0035, 0.8429, 0.0105], ["N", 0.0046, 0.3344, 0.0151], ["Ga", 0.1671, 0.6675, 0.0535], ["Ga", 0.3328, 0.997, 0.0554], ["Ga", 0.1658, 0.1664, 0.0573], ["Ga", 0.3333, 0.4993, 0.0523], ["Ga", 0.5002, 0.8342, 0.0531], ["Ga", 0.5036, 0.3371, 0.0551], ["Ga", 0.6681, 0.6678, 0.053], ["Ga", 0.8327, 0.996, 0.0552], ["Ga", 0.6657, 0.1672, 0.0572], ["Ga", 0.8324, 0.5005, 0.0523], ["Ga", 0.0002, 0.834, 0.0525], ["Ga", 0.003, 0.3363, 0.0558], ["N", 0.0, 0.5, 0.0676], ["N", 0.1667, 0.8333, 0.0676], ["N", 0.0, 0.0, 0.0676], ["N", 0.1667, 0.3333, 0.0676], ["N", 0.3333, 0.6667, 0.0676], ["N", 0.3333, 0.1667, 0.0676], ["N", 0.5, 0.5, 0.0676], ["N", 0.6667, 0.8333, 0.0676], ["N", 0.5, 0.0, 0.0676], ["N", 0.6667, 0.3333, 0.0676], ["N", 0.8333, 0.6667, 0.0676], ["N", 0.8333, 0.1667, 0.0676], ["Ga", 0.0, 0.5, 0.1084], ["Ga", 0.1667, 0.8333, 0.1084], ["Ga", 0.0, 0.0, 0.1084], ["Ga", 0.1667, 0.3333, 0.1084], ["Ga", 0.3333, 0.6667, 0.1084], ["Ga", 0.3333, 0.1667, 0.1084], ["Ga", 0.5, 0.5, 0.1084], ["Ga", 0.6667, 0.8333, 0.1084], ["Ga", 0.5, 0.0, 0.1084], ["Ga", 0.6667, 0.3333, 0.1084], ["Ga", 0.8333, 0.6667, 0.1084], ["Ga", 0.8333, 0.1667, 0.1084], ["N", 0.1667, 0.6667, 0.1218], ["N", 0.3333, 1.0, 0.1218], ["N", 0.1667, 0.1667, 0.1218], ["N", 0.3333, 0.5, 0.1218], ["N", 0.5, 0.8333, 0.1218], ["N", 0.5, 0.3333, 0.1218], ["N", 0.6667, 0.6667, 0.1218], ["N", 0.8333, 1.0, 0.1218], ["N", 0.6667, 0.1667, 0.1218], ["N", 0.8333, 0.5, 0.1218], ["N", 0.0, 0.8333, 0.1218], ["N", 1.0, 0.3333, 0.1218], ["Ga", 0.1667, 0.6667, 0.1626], ["Ga", 0.3333, 1.0, 0.1626], ["Ga", 0.1667, 0.1667, 0.1626], ["Ga", 0.3333, 0.5, 0.1626], ["Ga", 0.5, 0.8333, 0.1626], ["Ga", 0.5, 0.3333, 0.1626], ["Ga", 0.6667, 0.6667, 0.1626], ["Ga", 0.8333, 1.0, 0.1626], ["Ga", 0.6667, 0.1667, 0.1626], ["Ga", 0.8333, 0.5, 0.1626], ["Ga", 0.0, 0.8333, 0.1626], ["Ga", 1.0, 0.3333, 0.1626], ["N", 0.0, 0.5, 0.1759], ["N", 0.1667, 0.8333, 0.1759], ["N", 0.0, 0.0, 0.1759], ["N", 0.1667, 0.3333, 0.1759], ["N", 0.3333, 0.6667, 0.1759], ["N", 0.3333, 0.1667, 0.1759], ["N", 0.5, 0.5, 0.1759], ["N", 0.6667, 0.8333, 0.1759], ["N", 0.5, 0.0, 0.1759], ["N", 0.6667, 0.3333, 0.1759], ["N", 0.8333, 0.6667, 0.1759], ["N", 0.8333, 0.1667, 0.1759], ["Ga", 0.0, 0.5, 0.2168], ["Ga", 0.1667, 0.8333, 0.2168], ["Ga", 0.0, 0.0, 0.2168], ["Ga", 0.1667, 0.3333, 0.2168], ["Ga", 0.3333, 0.6667, 0.2168], ["Ga", 0.3333, 0.1667, 0.2168], ["Ga", 0.5, 0.5, 0.2168], ["Ga", 0.6667, 0.8333, 0.2168], ["Ga", 0.5, 0.0, 0.2168], ["Ga", 0.6667, 0.3333, 0.2168], ["Ga", 0.8333, 0.6667, 0.2168], ["Ga", 0.8333, 0.1667, 0.2168], ["N", 0.1667, 0.6667, 0.2301], ["N", 0.3333, 1.0, 0.2301], ["N", 0.1667, 0.1667, 0.2301], ["N", 0.3333, 0.5, 0.2301], ["N", 0.5, 0.8333, 0.2301], ["N", 0.5, 0.3333, 0.2301], ["N", 0.6667, 0.6667, 0.2301], ["N", 0.8333, 1.0, 0.2301], ["N", 0.6667, 0.1667, 0.2301], ["N", 0.8333, 0.5, 0.2301], ["N", 0.0, 0.8333, 0.2301], ["N", 1.0, 0.3333, 0.2301], ["H", 0.3333, 1.0, 0.2514], ["H", 0.1667, 0.1667, 0.2514], ["H", 0.3333, 0.5, 0.2514], ["H", 0.5, 0.8333, 0.2514], ["H", 0.6667, 0.6667, 0.2514], ["H", 0.6667, 0.1667, 0.2514], ["H", 0.8333, 0.5, 0.2514], ["H", 0.0, 0.8333, 0.2514], ["H", 1.0, 0.3333, 0.2514], ["N", 0.5998, 0.0873, 0.8487], ["Pr", 0.6485, 0.5108, 0.6502], ["N", 0.565, 0.7543, 0.7525], ["N", 0.0724, 0.1667, 0.9682], ["O", 0.9625, 0.8752, 0.8417], ["N", 0.8304, 0.7036, 0.7697], ["O", 0.4686, 0.6138, 0.9122], ["Pr", 0.3406, 0.7082, 0.6484], ["N", 0.0565, 0.571, 0.6277], ["N", 0.8061, 0.3885, 0.9183], ["N", 0.6451, 0.3195, 0.6287], ["O", 0.148, 0.8899, 0.802], ["O", 0.8275, 0.1498, 0.6285], ["O", 0.2979, 0.1467, 0.734], ["Pr", 0.026, 0.7588, 0.6461], ["Zr", 0.9618, 0.8737, 0.8823], ["Zr", 0.0557, 0.2511, 0.8779], ["Pr", 0.3106, 0.4619, 0.9433], ["Pr", 0.7591, 0.466, 0.7933], ["O", 0.4951, 0.0016, 0.7284], ["O", 0.4695, 0.8706, 0.8924], ["N", 0.7615, 0.775, 0.8946], ["Pr", 0.7669, 0.3227, 0.8711], ["O", 0.5668, 0.497, 0.8095], ["O", 0.8705, 0.2517, 0.8001], ["Pr", 0.3814, 0.0564, 0.7733], ["O", 0.29, 0.1861, 0.7971], ["Zr", 0.6641, 0.0923, 0.807], ["O", 0.6599, 0.8542, 0.9587], ["O", 0.1807, 0.7801, 0.7503], ["Zr", 0.6703, 0.705, 0.9357], ["O", 0.0156, 0.5413, 0.8017], ["O", 0.3339, 0.6858, 0.9589], ["O", 0.0645, 0.1958, 0.8346], ["Zr", 0.4702, 0.2839, 0.7082], ["Pr", 0.0123, 0.3725, 0.6525], ["O", 0.0429, 0.7534, 0.8894], ["O", 0.3604, 0.0399, 0.9043], ["Zr", 0.76, 0.8665, 0.7732], ["N", 0.2373, 0.4906, 0.7947], ["Pr", 0.4311, 0.9101, 0.9385], ["O", 0.8488, 0.6826, 0.6793], ["O", 0.5037, 0.6921, 0.8495], ["N", 0.6188, 0.219, 0.7779], ["Pr", 0.2571, 0.9239, 0.7084], ["Pr", 0.5947, 0.1358, 0.6574], ["O", 0.5281, 0.4519, 0.737], ["Pr", 0.3818, 0.5377, 0.7101], ["Pr", 0.054, 0.7032, 0.8364], ["O", 0.0036, 0.0011, 0.7792], ["Pr", 0.1609, 0.0469, 0.9396], ["O", 0.7964, 0.022, 0.745], ["O", 0.4764, 0.9404, 0.6249], ["N", 0.1646, 0.9969, 0.6135], ["N", 0.8544, 0.1552, 0.8894], ["Pr", 0.3885, 0.4043, 0.7784], ["N", 0.8466, 0.7044, 0.9547], ["O", 0.8075, 0.5224, 0.8425], ["Pr", 0.7762, 0.5834, 0.7221], ["O", 0.178, 0.3749, 0.7371], ["Zr", 0.3989, 0.9761, 0.8651], ["O", 0.2182, 0.511, 0.6754], ["O", 0.0142, 0.4665, 0.9625], ["Zr", 0.0586, 0.3729, 0.8167], ["Zr", 0.0321, 0.8368, 0.7651], ["O", 0.0892, 0.0811, 0.8941], ["N", 0.6734, 0.3394, 0.7001], ["O", 0.3302, 0.2582, 0.9253], ["Zr", 0.6032, 0.904, 0.7196], ["O", 0.8214, 0.7082, 0.6215], ["Pr", 0.9776, 0.6179, 0.9326], ["N", 0.4319, 0.4003, 0.6814], ["O", 0.1155, 0.3773, 0.9123], ["O", 0.458, 0.9393, 0.7982], ["O", 0.1439, 0.3166, 0.624], ["N", 0.6943, 0.9161, 0.809], ["Pr", 0.7456, 0.2327, 0.7351], ["N", 0.5622, 0.1488, 0.9673], ["Pr", 0.8962, 0.2518, 0.9371], ["Zr", 0.1201, 0.0542, 0.8179], ["O", 0.0601, 0.1279, 0.6769], ["O", 0.2242, 0.7934, 0.6708], ["O", 0.0592, 0.4307, 0.8569], ["O", 0.4621, 0.4897, 0.6238], ["O", 0.0358, 0.9018, 0.7251], ["Pr", 0.3169, 0.6085, 0.8776], ["N", 0.5494, 0.3362, 0.8817], ["O", 0.2056, 0.8732, 0.9596], ["O", 0.8842, 0.4701, 0.7467], ["N", 0.7451, 0.0611, 0.6899], ["Pr", 0.6834, 0.9276, 0.8672], ["O", 0.382, 0.1201, 0.6782], ["N", 0.5383, 0.5077, 0.9581], ["O", 0.2991, 0.3729, 0.8702], ["Pr", 0.4442, 0.7347, 0.8042], ["Pr", 0.6097, 0.5495, 0.8569], ["Pr", 0.5749, 0.3294, 0.9336], ["O", 0.271, 0.0634, 0.8511], ["Pr", 0.0656, 0.1301, 0.7273], ["O", 0.2866, 0.7784, 0.8488], ["Zr", 0.3413, 0.2237, 0.8819], ["Pr", 0.1159, 0.5458, 0.7575], ["O", 0.5006, 0.7636, 0.6878], ["Pr", 0.2745, 0.2371, 0.6487], ["Pr", 0.8397, 0.9892, 0.6586]]}, "structure_after_r2scan": {"lattice_angstrom": [[9.567, 5.524, 0.0], [-9.567, 5.524, 0.0], [0.0, 0.0, 47.922]], "sites_fractional": [["Ga", 0.0011, 0.5165, 0.5893], ["Ga", 0.1645, 0.8472, 0.5856], ["Ga", 0.0168, 0.9966, 0.5866], ["Ga", 0.1554, 0.3319, 0.5856], ["Ga", 0.3289, 0.6649, 0.5769], ["Ga", 0.3139, 0.1471, 0.5857], ["Ga", 0.486, 0.4843, 0.5863], ["Ga", 0.6696, 0.8277, 0.5788], ["Ga", 0.4966, 0.9934, 0.5885], ["Ga", 0.6647, 0.3267, 0.5907], ["Ga", 0.8218, 0.6604, 0.5841], ["Ga", 0.8303, 0.1623, 0.5899], ["N", 0.1677, 0.6766, 0.5715], ["N", 0.3376, 0.997, 0.5713], ["N", 0.1634, 0.1717, 0.5707], ["N", 0.3253, 0.4959, 0.5716], ["N", 0.5021, 0.8312, 0.5719], ["N", 0.4916, 0.3193, 0.5737], ["N", 0.6516, 0.654, 0.5708], ["N", 0.8401, 0.9973, 0.5747], ["N", 0.664, 0.1578, 0.5743], ["N", 0.828, 0.4963, 0.573], ["N", 0.9907, 0.8235, 0.5702], ["N", 0.99, 0.3368, 0.574], ["Ga", 0.1633, 0.6675, 0.5307], ["Ga", 0.3344, 0.0001, 0.5312], ["Ga", 0.1671, 0.1679, 0.5309], ["Ga", 0.3325, 0.4968, 0.5306], ["Ga", 0.5009, 0.8358, 0.5301], ["Ga", 0.4997, 0.3299, 0.5328], ["Ga", 0.665, 0.6632, 0.5303], ["Ga", 0.8376, 0.0033, 0.5319], ["Ga", 0.6667, 0.1665, 0.5333], ["Ga", 0.8323, 0.4983, 0.5325], ["Ga", 0.9988, 0.8321, 0.5307], ["Ga", 0.9974, 0.3342, 0.533], ["N", 0.0, 0.5, 0.5179], ["N", 0.1667, 0.8333, 0.5179], ["N", 0.0, 0.0, 0.5179], ["N", 0.1667, 0.3333, 0.5179], ["N", 0.3333, 0.6667, 0.5179], ["N", 0.3333, 0.1667, 0.5179], ["N", 0.5, 0.5, 0.5179], ["N", 0.6667, 0.8333, 0.5179], ["N", 0.5, 0.0, 0.5179], ["N", 0.6667, 0.3333, 0.5179], ["N", 0.8333, 0.6667, 0.5179], ["N", 0.8333, 0.1667, 0.5179], ["Ga", 0.0, 0.5, 0.4771], ["Ga", 0.1667, 0.8333, 0.4771], ["Ga", 0.0, 0.0, 0.4771], ["Ga", 0.1667, 0.3333, 0.4771], ["Ga", 0.3333, 0.6667, 0.4771], ["Ga", 0.3333, 0.1667, 0.4771], ["Ga", 0.5, 0.5, 0.4771], ["Ga", 0.6667, 0.8333, 0.4771], ["Ga", 0.5, 0.0, 0.4771], ["Ga", 0.6667, 0.3333, 0.4771], ["Ga", 0.8333, 0.6667, 0.4771], ["Ga", 0.8333, 0.1667, 0.4771], ["N", 0.1667, 0.6667, 0.4637], ["N", 0.3333, 1.0, 0.4637], ["N", 0.1667, 0.1667, 0.4637], ["N", 0.3333, 0.5, 0.4637], ["N", 0.5, 0.8333, 0.4637], ["N", 0.5, 0.3333, 0.4637], ["N", 0.6667, 0.6667, 0.4637], ["N", 0.8333, 1.0, 0.4637], ["N", 0.6667, 0.1667, 0.4637], ["N", 0.8333, 0.5, 0.4637], ["N", 0.0, 0.8333, 0.4637], ["N", 1.0, 0.3333, 0.4637], ["Ga", 0.1667, 0.6667, 0.4229], ["Ga", 0.3333, 1.0, 0.4229], ["Ga", 0.1667, 0.1667, 0.4229], ["Ga", 0.3333, 0.5, 0.4229], ["Ga", 0.5, 0.8333, 0.4229], ["Ga", 0.5, 0.3333, 0.4229], ["Ga", 0.6667, 0.6667, 0.4229], ["Ga", 0.8333, 1.0, 0.4229], ["Ga", 0.6667, 0.1667, 0.4229], ["Ga", 0.8333, 0.5, 0.4229], ["Ga", 0.0, 0.8333, 0.4229], ["Ga", 1.0, 0.3333, 0.4229], ["N", 0.0, 0.5, 0.4095], ["N", 0.1667, 0.8333, 0.4095], ["N", 0.0, 0.0, 0.4095], ["N", 0.1667, 0.3333, 0.4095], ["N", 0.3333, 0.6667, 0.4095], ["N", 0.3333, 0.1667, 0.4095], ["N", 0.5, 0.5, 0.4095], ["N", 0.6667, 0.8333, 0.4095], ["N", 0.5, 0.0, 0.4095], ["N", 0.6667, 0.3333, 0.4095], ["N", 0.8333, 0.6667, 0.4095], ["N", 0.8333, 0.1667, 0.4095], ["Ga", 0.0, 0.5, 0.3687], ["Ga", 0.1667, 0.8333, 0.3687], ["Ga", 0.0, 0.0, 0.3687], ["Ga", 0.1667, 0.3333, 0.3687], ["Ga", 0.3333, 0.6667, 0.3687], ["Ga", 0.3333, 0.1667, 0.3687], ["Ga", 0.5, 0.5, 0.3687], ["Ga", 0.6667, 0.8333, 0.3687], ["Ga", 0.5, 0.0, 0.3687], ["Ga", 0.6667, 0.3333, 0.3687], ["Ga", 0.8333, 0.6667, 0.3687], ["Ga", 0.8333, 0.1667, 0.3687], ["N", 0.1667, 0.6667, 0.3553], ["N", 0.3333, 1.0, 0.3553], ["N", 0.1667, 0.1667, 0.3553], ["N", 0.3333, 0.5, 0.3553], ["N", 0.5, 0.8333, 0.3553], ["N", 0.5, 0.3333, 0.3553], ["N", 0.6667, 0.6667, 0.3553], ["N", 0.8333, 1.0, 0.3553], ["N", 0.6667, 0.1667, 0.3553], ["N", 0.8333, 0.5, 0.3553], ["N", 0.0, 0.8333, 0.3553], ["N", 1.0, 0.3333, 0.3553], ["H", 0.3333, 1.0, 0.3341], ["H", 0.1667, 0.1667, 0.3341], ["H", 0.3333, 0.5, 0.3341], ["H", 0.5, 0.8333, 0.3341], ["H", 0.6667, 0.6667, 0.3341], ["H", 0.6667, 0.1667, 0.3341], ["H", 0.8333, 0.5, 0.3341], ["H", 0.0, 0.8333, 0.3341], ["H", 1.0, 0.3333, 0.3341], ["Ga", 0.0045, 0.5005, 0.9988], ["Ga", 0.1718, 0.8407, 0.9976], ["Ga", 0.01, 0.021, 0.9985], ["Ga", 0.1553, 0.3106, 0.999], ["Ga", 0.3329, 0.6741, 0.997], ["Ga", 0.3409, 0.1704, 0.0084], ["Ga", 0.5151, 0.506, 0.9965], ["Ga", 0.6656, 0.8379, 0.9976], ["Ga", 0.5135, 0.0232, 0.0003], ["Ga", 0.6609, 0.3154, 0.9982], ["Ga", 0.8361, 0.6779, 0.9936], ["Ga", 0.8394, 0.1678, 0.0087], ["N", 0.1671, 0.672, 0.0125], ["N", 0.3378, 0.0013, 0.0144], ["N", 0.1759, 0.1673, 0.0177], ["N", 0.3312, 0.4963, 0.0088], ["N", 0.5016, 0.8434, 0.0117], ["N", 0.5085, 0.3379, 0.0137], ["N", 0.6718, 0.6753, 0.0124], ["N", 0.8351, 0.9985, 0.0135], ["N", 0.6779, 0.1714, 0.0175], ["N", 0.8305, 0.4986, 0.0094], ["N", 0.005, 0.8442, 0.0106], ["N", 0.0056, 0.3357, 0.0146], ["Ga", 0.1673, 0.6679, 0.0532], ["Ga", 0.3327, 0.9974, 0.055], ["Ga", 0.1662, 0.1665, 0.0567], ["Ga", 0.3334, 0.4995, 0.0517], ["Ga", 0.5003, 0.8343, 0.0529], ["Ga", 0.5032, 0.3368, 0.0547], ["Ga", 0.6684, 0.6681, 0.0528], ["Ga", 0.8329, 0.9965, 0.0547], ["Ga", 0.6664, 0.1674, 0.0567], ["Ga", 0.8325, 0.5006, 0.0518], ["Ga", 0.0003, 0.8343, 0.0521], ["Ga", 0.0027, 0.3363, 0.0552], ["N", 0.0, 0.5, 0.0676], ["N", 0.1667, 0.8333, 0.0676], ["N", 0.0, 0.0, 0.0676], ["N", 0.1667, 0.3333, 0.0676], ["N", 0.3333, 0.6667, 0.0676], ["N", 0.3333, 0.1667, 0.0676], ["N", 0.5, 0.5, 0.0676], ["N", 0.6667, 0.8333, 0.0676], ["N", 0.5, 0.0, 0.0676], ["N", 0.6667, 0.3333, 0.0676], ["N", 0.8333, 0.6667, 0.0676], ["N", 0.8333, 0.1667, 0.0676], ["Ga", 0.0, 0.5, 0.1084], ["Ga", 0.1667, 0.8333, 0.1084], ["Ga", 0.0, 0.0, 0.1084], ["Ga", 0.1667, 0.3333, 0.1084], ["Ga", 0.3333, 0.6667, 0.1084], ["Ga", 0.3333, 0.1667, 0.1084], ["Ga", 0.5, 0.5, 0.1084], ["Ga", 0.6667, 0.8333, 0.1084], ["Ga", 0.5, 0.0, 0.1084], ["Ga", 0.6667, 0.3333, 0.1084], ["Ga", 0.8333, 0.6667, 0.1084], ["Ga", 0.8333, 0.1667, 0.1084], ["N", 0.1667, 0.6667, 0.1218], ["N", 0.3333, 1.0, 0.1218], ["N", 0.1667, 0.1667, 0.1218], ["N", 0.3333, 0.5, 0.1218], ["N", 0.5, 0.8333, 0.1218], ["N", 0.5, 0.3333, 0.1218], ["N", 0.6667, 0.6667, 0.1218], ["N", 0.8333, 1.0, 0.1218], ["N", 0.6667, 0.1667, 0.1218], ["N", 0.8333, 0.5, 0.1218], ["N", 0.0, 0.8333, 0.1218], ["N", 1.0, 0.3333, 0.1218], ["Ga", 0.1667, 0.6667, 0.1626], ["Ga", 0.3333, 1.0, 0.1626], ["Ga", 0.1667, 0.1667, 0.1626], ["Ga", 0.3333, 0.5, 0.1626], ["Ga", 0.5, 0.8333, 0.1626], ["Ga", 0.5, 0.3333, 0.1626], ["Ga", 0.6667, 0.6667, 0.1626], ["Ga", 0.8333, 1.0, 0.1626], ["Ga", 0.6667, 0.1667, 0.1626], ["Ga", 0.8333, 0.5, 0.1626], ["Ga", 0.0, 0.8333, 0.1626], ["Ga", 1.0, 0.3333, 0.1626], ["N", 0.0, 0.5, 0.1759], ["N", 0.1667, 0.8333, 0.1759], ["N", 0.0, 0.0, 0.1759], ["N", 0.1667, 0.3333, 0.1759], ["N", 0.3333, 0.6667, 0.1759], ["N", 0.3333, 0.1667, 0.1759], ["N", 0.5, 0.5, 0.1759], ["N", 0.6667, 0.8333, 0.1759], ["N", 0.5, 0.0, 0.1759], ["N", 0.6667, 0.3333, 0.1759], ["N", 0.8333, 0.6667, 0.1759], ["N", 0.8333, 0.1667, 0.1759], ["Ga", 0.0, 0.5, 0.2168], ["Ga", 0.1667, 0.8333, 0.2168], ["Ga", 0.0, 0.0, 0.2168], ["Ga", 0.1667, 0.3333, 0.2168], ["Ga", 0.3333, 0.6667, 0.2168], ["Ga", 0.3333, 0.1667, 0.2168], ["Ga", 0.5, 0.5, 0.2168], ["Ga", 0.6667, 0.8333, 0.2168], ["Ga", 0.5, 0.0, 0.2168], ["Ga", 0.6667, 0.3333, 0.2168], ["Ga", 0.8333, 0.6667, 0.2168], ["Ga", 0.8333, 0.1667, 0.2168], ["N", 0.1667, 0.6667, 0.2301], ["N", 0.3333, 1.0, 0.2301], ["N", 0.1667, 0.1667, 0.2301], ["N", 0.3333, 0.5, 0.2301], ["N", 0.5, 0.8333, 0.2301], ["N", 0.5, 0.3333, 0.2301], ["N", 0.6667, 0.6667, 0.2301], ["N", 0.8333, 1.0, 0.2301], ["N", 0.6667, 0.1667, 0.2301], ["N", 0.8333, 0.5, 0.2301], ["N", 0.0, 0.8333, 0.2301], ["N", 1.0, 0.3333, 0.2301], ["H", 0.3333, 1.0, 0.2514], ["H", 0.1667, 0.1667, 0.2514], ["H", 0.3333, 0.5, 0.2514], ["H", 0.5, 0.8333, 0.2514], ["H", 0.6667, 0.6667, 0.2514], ["H", 0.6667, 0.1667, 0.2514], ["H", 0.8333, 0.5, 0.2514], ["H", 0.0, 0.8333, 0.2514], ["H", 1.0, 0.3333, 0.2514], ["N", 0.5969, 0.0958, 0.851], ["Pr", 0.6451, 0.5019, 0.6518], ["N", 0.5569, 0.7742, 0.7544], ["N", 0.0717, 0.1692, 0.968], ["O", 0.9648, 0.8925, 0.8426], ["N", 0.8252, 0.7159, 0.7694], ["O", 0.4748, 0.6193, 0.9125], ["Pr", 0.3059, 0.719, 0.6524], ["N", 0.0551, 0.5891, 0.6266], ["N", 0.8129, 0.4008, 0.9181], ["N", 0.6765, 0.3278, 0.6293], ["O", 0.1428, 0.9044, 0.8024], ["O", 0.8267, 0.1359, 0.6284], ["O", 0.2917, 0.164, 0.7342], ["Pr", 0.0051, 0.7726, 0.646], ["Zr", 0.9623, 0.8844, 0.8831], ["Zr", 0.0661, 0.2646, 0.8772], ["Pr", 0.3175, 0.4704, 0.9431], ["Pr", 0.7672, 0.4729, 0.7948], ["O", 0.4817, 0.023, 0.7296], ["O", 0.4701, 0.8762, 0.8931], ["N", 0.7616, 0.7837, 0.8949], ["Pr", 0.771, 0.3321, 0.8695], ["O", 0.5732, 0.4993, 0.8105], ["O", 0.8492, 0.292, 0.8144], ["Pr", 0.3813, 0.0703, 0.7739], ["O", 0.2882, 0.1997, 0.7964], ["Zr", 0.6577, 0.107, 0.809], ["O", 0.6635, 0.8583, 0.9591], ["O", 0.1834, 0.8045, 0.7509], ["Zr", 0.6718, 0.711, 0.9354], ["O", 0.0232, 0.5647, 0.8015], ["O", 0.3422, 0.6948, 0.9591], ["O", 0.0666, 0.2157, 0.8334], ["Zr", 0.4662, 0.2996, 0.7088], ["Pr", 0.9963, 0.3757, 0.6502], ["O", 0.0501, 0.7698, 0.8904], ["O", 0.3617, 0.0488, 0.9055], ["Zr", 0.7554, 0.8854, 0.7737], ["N", 0.2443, 0.5129, 0.7957], ["Pr", 0.4305, 0.9193, 0.9383], ["O", 0.8205, 0.7096, 0.6788], ["O", 0.5126, 0.7038, 0.8491], ["N", 0.6233, 0.2315, 0.777], ["Pr", 0.246, 0.945, 0.7096], ["Pr", 0.5841, 0.1371, 0.659], ["O", 0.5244, 0.4688, 0.7371], ["Pr", 0.37, 0.5455, 0.7103], ["Pr", 0.0585, 0.7237, 0.8373], ["O", 0.0006, 0.0189, 0.7789], ["Pr", 0.1675, 0.0553, 0.9384], ["O", 0.7924, 0.0432, 0.7458], ["O", 0.4641, 0.941, 0.6256], ["N", 0.1538, 0.9944, 0.6143], ["N", 0.8652, 0.1686, 0.8881], ["Pr", 0.3943, 0.4233, 0.7801], ["N", 0.8502, 0.7109, 0.9545], ["O", 0.8181, 0.5419, 0.844], ["Pr", 0.7699, 0.5985, 0.7233], ["O", 0.1746, 0.3954, 0.7377], ["Zr", 0.3979, 0.9823, 0.8659], ["O", 0.2, 0.5054, 0.6745], ["O", 0.0291, 0.4807, 0.962], ["Zr", 0.0631, 0.3982, 0.8182], ["Zr", 0.0262, 0.8521, 0.7654], ["O", 0.0919, 0.0915, 0.8945], ["N", 0.6673, 0.3566, 0.6985], ["O", 0.3354, 0.2687, 0.9253], ["Zr", 0.5812, 0.9159, 0.7221], ["O", 0.7998, 0.6918, 0.6205], ["Pr", 0.9821, 0.6271, 0.9321], ["N", 0.4303, 0.4162, 0.6818], ["O", 0.1272, 0.3945, 0.9113], ["O", 0.4486, 0.957, 0.8024], ["O", 0.1346, 0.3222, 0.6232], ["N", 0.6978, 0.9401, 0.8098], ["Pr", 0.7409, 0.2477, 0.7339], ["N", 0.5593, 0.1518, 0.9675], ["Pr", 0.9073, 0.2682, 0.9346], ["Zr", 0.1224, 0.0701, 0.8181], ["O", 0.0525, 0.1473, 0.6803], ["O", 0.1813, 0.7931, 0.6742], ["O", 0.0819, 0.4567, 0.8577], ["O", 0.4533, 0.4554, 0.6232], ["O", 0.0287, 0.9147, 0.7252], ["Pr", 0.3241, 0.6183, 0.8773], ["N", 0.5559, 0.3443, 0.8818], ["O", 0.2063, 0.877, 0.9594], ["O", 0.8858, 0.4833, 0.7461], ["N", 0.7197, 0.0665, 0.6909], ["Pr", 0.6848, 0.9381, 0.8669], ["O", 0.378, 0.1348, 0.6774], ["N", 0.5447, 0.5097, 0.9582], ["O", 0.3077, 0.383, 0.8694], ["Pr", 0.4414, 0.752, 0.8064], ["Pr", 0.6153, 0.5582, 0.8572], ["Pr", 0.58, 0.3338, 0.9329], ["O", 0.274, 0.0739, 0.8514], ["Pr", 0.063, 0.1488, 0.731], ["O", 0.2883, 0.7844, 0.8491], ["Zr", 0.3486, 0.2353, 0.8821], ["Pr", 0.1208, 0.5711, 0.7582], ["O", 0.4581, 0.7756, 0.6923], ["Pr", 0.2631, 0.2542, 0.6516], ["Pr", 0.8352, 0.9942, 0.6641]]}, "definitions": "The barrier for holes is the channel's valence edge less the insulator's, and that for electrons is the insulator's conduction edge less the channel's. By our own rule, the glass's valence edge passes over one filled level for every 20 anions, which in oxides usually puts it 0.2 to 0.7 eV under the highest, and with nitrogen can put it further. Its conduction edge passes over up to as many empty levels that are spread over fewer than ten atoms.", "run_times": ["r²SCAN and HSE06 on the channel's crystal in our DFT code (4 atoms): 11 s on 16 vCPUs (Intel Xeon).", "melt, quench and vibrations of the glass with PET-MAD, 6 runs (97 atoms): 1,571 to 1,630 s each on 4 vCPUs (AMD EPYC).", "r²SCAN relaxation of the glass in our DFT code, 6 runs (97 atoms): 340 to 2,204 s each on 16 vCPUs (AMD EPYC, Intel Xeon).", "levels of the glass in our DFT code, once with HSE06 and twice with dielectric-dependent PBE0, 6 runs (97 atoms): 282 to 773 s each on 16 vCPUs (AMD EPYC, Intel Xeon).", "melt and quench of the insulator on the channel with PET-MAD, 10 runs (273 atoms): 1,049 to 1,931 s each on 16 vCPUs (AMD EPYC).", "r²SCAN relaxation of the stack in our DFT code, 10 runs (363 atoms): 423 to 1,764 s each on 16 vCPUs (AMD EPYC, Intel Xeon)."]}